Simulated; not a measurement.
{"formula": "NaBa3SbS6", "space_group": "R-3c", "property": "Mössbauer parameters", "of": {"nucleus": "121Sb"}, "method": {"name": "r²SCAN+rVV10", "program": "dft", "known_error": "In our tests its isomer shifts missed 16 measured ones by 0.5 mm/s on average, and its quadrupole couplings missed 83 measured ones of various elements, three of them Sb's, by 10% in the median."}, "notes": ["The parameters are for atoms at rest. Velocities are for the γ ray of 37.13 keV. The coupling is eQVzz, for the ground level's tabulated quadrupole moment Q of −543 mb (Stone, IAEA, INDC(NDS)-0833, 2021).", "The isomer shift is against InSb, from the density at the nucleus by a straight line that is fitted to the measured shifts of 16 sites. In our tests that line put InSb itself at +0.47 mm/s, and not at zero. How well it ranks similar crystals hasn't been tested.", "Spin–orbit coupling is left out, which can move the gradients at and beside Sb. In our tests it moved some heavy elements' by next to nothing, and Bi's in Bi₂Se₃ by over half.", "The remaining notes are on the crystal's structure and ground state.", "Without spin–orbit coupling, a narrow gap in r²SCAN+rVV10 of a compound of Sb, Te, Hg or Tl can be too wide as well as too narrow."], "values": {"sites": {"Sb": {"isomer_shift_mm_per_s": 3.11, "quadrupole_coupling_mm_per_s": 0.15, "Vzz_1e21_V_per_m2": -0.34, "asymmetry": 0, "Vzz_axis": "along c"}}}, "structure": {"cell": {"a": 11.959, "c": 14.221}, "sites": [["Na", "6a", 0, 0, 0.25], ["Ba", "18e", 0.3744, 0, 0.25], ["Sb", "6b", 0, 0, 0], ["S", "36f", 0.0279, 0.1831, 0.3952]], "relaxed_in": "r²SCAN+rVV10", "starting_structure": "a guess, made by putting other elements into another crystal's structure, and relaxing or resizing it with learned potentials"}, "ground_state": {"method": "r²SCAN+rVV10", "program": "dft", "energy_above_hull_meV_per_atom": 0, "magnetic_order": "none"}, "notes_on_the_results": {"notes": ["By Löwdin's projections, Sb's valence shell holds 1.33 s and 2.44 p electrons, of which the p orbital along the axis of Vzz holds 0.82 electrons, and the two across it 0.81 each on average. These counts move charge from anions to cations, so they compare only between sites with like neighbours, and to about 0.03 electron. In our tests an imbalance of under 0.2 electron followed the gradient poorly. In a few test crystals an s electron was worth about −19 mm/s of shift, and a p electron +1."]}, "run_times": {"this_property": ["r²SCAN+rVV10 single point with electric field gradients (22 atoms, 80 k-points): 7 s on 16 vCPUs (AMD EPYC).", "r²SCAN+rVV10 single point (22 atoms, 80 k-points): 15 s on 16 vCPUs (Intel Xeon).", "Together these used 5.9 vCPU-minutes."]}}